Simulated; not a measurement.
{"material": "amorphous Mg₂Ta₂O₇ on SiGe", "family": "amorphous insulators on silicon, germanium and other cubic channels", "design": {"channel": "SiGe", "host": "Mg", "guest": "Ta", "share": 0.5, "nitrogen": 0}, "what": "one periodic stack of amorphous Mg₂Ta₂O₇ and SiGe(001), with two interfaces", "formula": "Mg22Ta22Ge44O93Si44", "method": "A stack is periodic, with two abrupt interfaces on SiGe(001), and has no native oxide, interlayer, hydrogen or fixed charge. The insulator has just enough extra anions to take the electrons of the faces' cut bonds. The channel is an unstrained, ordered cell of eight atoms, and not a random alloy. The insulator was melted and quenched between the faces by the learned potential PET-MAD, with every mass set to 25 u, under restraints that keep the channel whole, its back bonds free of anions, the anions apart and the film unpolarised. Then r²SCAN relaxed it for up to about eight steps at one k-point, with the channel's inner planes held, and lined up the two sides by the potentials at their atoms. The insulator's edges are medians over 6 cells of the glass alone, which PET-MAD quenched and r²SCAN relaxed. They are from PBE0 with 1/ε∞ of exact exchange, in one snapshot of PET-MAD's zero-point and 300 K vibrations. The channel's edges are HSE06's at r²SCAN's lattice, with the valence edge raised as spin–orbit coupling raises r²SCAN's. The code is our DFT code, but for the channel's lattice and spin–orbit shift and the glass's ε∞, which are VASP's.", "check_against_measurements": {"summary": "This method failed its check, against internal photoemission from one group on 12 channels and photoemission from seven groups on silicon. Between channels, a change in the insulator's conduction edge over the channel's valence edge was 0.68 eV off (root mean square), where 0.5 was allowed and predicting no change gives 0.70. A change of insulator was 0.69 eV off for electrons, against 0.64, and 0.87 for holes, against 0.92. Without silica, both were about twice as far off as predicting no change. Against internal photoemission, the conduction edges of insulators other than silica lay 0.5 eV too low on silicon, on average, and 0.5 eV too high on germanium. Barriers for holes were 0.7 eV too high on average, and Al₂O₃'s and HfO₂'s on silicon 0.9 to 2.3 eV too high. Nine of the alloy channels weren't compared, SiGe among them. The channel's gap, which the barrier for electrons subtracts, is unchecked, as are the density, the permittivity and the bonds.", "properties": {}}, "caveats": ["The potential feels no long-range field, and it sets where the ions near the interface end up, and so the interface's dipole. Melting eight pairs again in r²SCAN moved their mean barriers by up to 0.7 eV, and the standard errors leave that out.", "A stack has a gap if r²SCAN gives it over 0.3 eV at its one k-point. The others are averaged in, and the mean is unsound if they are the majority.", "By our own rule, a cell is partly crystallised if its cations' strongest Bragg peak is over half a perfect crystal's. Glassy ones have 0.15 to 0.4 of it, and some lie between.", "The hybrid's gaps of these glasses can miss those of real films by about 2 eV either way. Silica's is 9.9 eV against a measured 8.9 (Afanas'ev and Stesmans, 2000)."], "this_stack": {"electron_barrier_ev": 1.925, "hole_barrier_ev": 3.487, "r2scan_gap_at_one_k_point_ev": 0.467}, "mean_of_all_stacks": {"electron_barrier_ev": 1.897, "hole_barrier_ev": 3.516, "percent_with_a_gap": 100.0}, "partly_crystallised": false, "strongest_bragg_peak_of_the_cations": 0.18, "mean_atom_of_the_channel_faces": {"bonds_to_insulator_anions": 1.938, "bonds_to_insulator_cations": 0.062, "bonds_along_the_face": 0.0, "share_with_under_four_bonds": 0.125}, "largest_force_left_ev_angstrom": 0.177, "quench_ps": 14.4, "structure_from_learned_potential": {"lattice_angstrom": [[11.106, 0.0, 0.0], [0.0, 11.106, 0.0], [0.0, 0.0, 32.038]], "sites_fractional": [["Si", 0.0186, 0.0172, 0.4319], ["Ge", 0.237, 0.2259, 0.429], ["Si", 0.0242, 0.5049, 0.4308], ["Ge", 0.2324, 0.7121, 0.4289], ["Si", 0.5156, 0.0267, 0.4369], ["Ge", 0.7324, 0.2284, 0.4284], ["Si", 0.5443, 0.5082, 0.4526], ["Ge", 0.7362, 0.7421, 0.4371], ["Si", 0.1269, 0.3731, 0.3869], ["Ge", 0.3836, 0.118, 0.3878], ["Si", 0.12, 0.8701, 0.3909], ["Ge", 0.3938, 0.6068, 0.3898], ["Si", 0.6102, 0.3821, 0.3939], ["Ge", 0.8795, 0.1177, 0.3873], ["Si", 0.6136, 0.8762, 0.3929], ["Ge", 0.8772, 0.6212, 0.3925], ["Si", 0.0015, 0.2484, 0.346], ["Ge", 0.2461, 0.9952, 0.3469], ["Si", 0.9994, 0.7474, 0.3476], ["Ge", 0.2513, 0.5017, 0.3456], ["Si", 0.5016, 0.2532, 0.3472], ["Ge", 0.7425, 0.995, 0.3474], ["Si", 0.5001, 0.7494, 0.3473], ["Ge", 0.7436, 0.4985, 0.3488], ["Si", 0.1223, 0.125, 0.3033], ["Ge", 0.3778, 0.375, 0.3033], ["Si", 0.1223, 0.625, 0.3033], ["Ge", 0.3778, 0.875, 0.3033], ["Si", 0.6223, 0.125, 0.3033], ["Ge", 0.8778, 0.375, 0.3033], ["Si", 0.6223, 0.625, 0.3033], ["Ge", 0.8778, 0.875, 0.3033], ["Si", 0.0027, 0.0, 0.26], ["Ge", 0.2472, 0.25, 0.26], ["Si", 0.0027, 0.5, 0.26], ["Ge", 0.2472, 0.75, 0.26], ["Si", 0.5027, 0.0, 0.26], ["Ge", 0.7472, 0.25, 0.26], ["Si", 0.5027, 0.5, 0.26], ["Ge", 0.7472, 0.75, 0.26], ["Si", 0.1223, 0.375, 0.2167], ["Ge", 0.3778, 0.125, 0.2167], ["Si", 0.1223, 0.875, 0.2167], ["Ge", 0.3778, 0.625, 0.2167], ["Si", 0.6223, 0.375, 0.2167], ["Ge", 0.8778, 0.125, 0.2167], ["Si", 0.6223, 0.875, 0.2167], ["Ge", 0.8778, 0.625, 0.2167], ["Si", 0.0027, 0.25, 0.1733], ["Ge", 0.2472, 0.0, 0.1733], ["Si", 0.0027, 0.75, 0.1733], ["Ge", 0.2472, 0.5, 0.1733], ["Si", 0.5027, 0.25, 0.1733], ["Ge", 0.7472, 0.0, 0.1733], ["Si", 0.5027, 0.75, 0.1733], ["Ge", 0.7472, 0.5, 0.1733], ["Si", 0.1223, 0.125, 0.13], ["Ge", 0.3778, 0.375, 0.13], ["Si", 0.1223, 0.625, 0.13], ["Ge", 0.3778, 0.875, 0.13], ["Si", 0.6223, 0.125, 0.13], ["Ge", 0.8778, 0.375, 0.13], ["Si", 0.6223, 0.625, 0.13], ["Ge", 0.8778, 0.875, 0.13], ["Si", 0.0097, 0.9976, 0.0851], ["Ge", 0.2497, 0.2449, 0.0851], ["Si", 0.0056, 0.4991, 0.0874], ["Ge", 0.2549, 0.7452, 0.0855], ["Si", 0.5033, 0.0011, 0.0886], ["Ge", 0.7524, 0.246, 0.0865], ["Si", 0.51, 0.4972, 0.0852], ["Ge", 0.7494, 0.7467, 0.0856], ["Si", 0.1218, 0.3718, 0.0439], ["Ge", 0.3916, 0.1259, 0.0428], ["Si", 0.1357, 0.8762, 0.0417], ["Ge", 0.3968, 0.628, 0.0414], ["Si", 0.6337, 0.3721, 0.0421], ["Ge", 0.8918, 0.1296, 0.0425], ["Si", 0.6214, 0.8778, 0.0462], ["Ge", 0.8911, 0.6293, 0.0432], ["Si", 0.9945, 0.2674, 0.9965], ["Ge", 0.2891, 0.9794, 0.9968], ["Si", 0.0393, 0.7292, 0.0004], ["Ge", 0.2466, 0.5089, 0.0038], ["Si", 0.5366, 0.2261, 0.9995], ["Ge", 0.7451, 0.0092, 0.0036], ["Si", 0.5037, 0.7721, 0.9971], ["Ge", 0.7851, 0.4819, 0.9998], ["Mg", 0.6829, 0.8127, 0.7526], ["Ta", 0.3262, 0.161, 0.5299], ["O", 0.1182, 0.5969, 0.9076], ["O", 0.4673, 0.5, 0.7075], ["O", 0.9798, 0.4608, 0.5475], ["O", 0.6303, 0.1166, 0.9913], ["Ta", 0.1746, 0.1127, 0.7014], ["Mg", 0.3831, 0.945, 0.8097], ["O", 0.635, 0.3893, 0.7853], ["Mg", 0.7271, 0.6846, 0.9264], ["Mg", 0.4121, 0.2668, 0.907], ["O", 0.6733, 0.4229, 0.8641], ["Ta", 0.9632, 0.4218, 0.6458], ["Mg", 0.3917, 0.8455, 0.5999], ["O", 0.2829, 0.7497, 0.481], ["O", 0.6009, 0.7223, 0.9661], ["O", 0.8758, 0.3476, 0.7649], ["O", 0.4838, 0.5492, 0.5545], ["O", 0.3696, 0.6896, 0.8976], ["Ta", 0.4942, 0.7424, 0.8478], ["O", 0.7611, 0.2081, 0.8205], ["O", 0.5381, 0.93, 0.6219], ["Ta", 0.0462, 0.3639, 0.7542], ["Ta", 0.634, 0.4746, 0.548], ["Mg", 0.8278, 0.7082, 0.6694], ["O", 0.9112, 0.273, 0.6146], ["O", 0.4095, 0.4326, 0.8815], ["O", 0.6094, 0.4319, 0.4913], ["Mg", 0.759, 0.8349, 0.8493], ["O", 0.1151, 0.1257, 0.4419], ["Ta", 0.2631, 0.2312, 0.8232], ["Ta", 0.7954, 0.3866, 0.8221], ["O", 0.7814, 0.1979, 0.9194], ["Ta", 0.0542, 0.849, 0.6034], ["O", 0.799, 0.2593, 0.4775], ["O", 0.7408, 0.5942, 0.5455], ["O", 0.1416, 0.6281, 0.9945], ["O", 0.2843, 0.4709, 0.9515], ["O", 0.0639, 0.5198, 0.7763], ["Mg", 0.136, 0.1147, 0.9157], ["O", 0.2344, 0.5411, 0.8396], ["Ta", 0.5744, 0.8004, 0.6705], ["O", 0.3302, 0.152, 0.7217], ["O", 0.2085, 0.3733, 0.72], ["O", 0.2557, 0.2189, 0.8814], ["O", 0.4117, 0.5349, 0.4749], ["Mg", 0.3193, 0.8744, 0.9127], ["Mg", 0.4803, 0.6051, 0.758], ["O", 0.9952, 0.4355, 0.7005], ["O", 0.2172, 0.036, 0.5159], ["Ta", 0.7354, 0.2972, 0.6172], ["O", 0.1173, 0.2892, 0.803], ["Mg", 0.8015, 0.3726, 0.9185], ["O", 0.3814, 0.3351, 0.7996], ["O", 0.1989, 0.6308, 0.6781], ["O", 0.3932, 0.8554, 0.9767], ["Mg", 0.112, 0.7776, 0.699], ["O", 0.8659, 0.6509, 0.7264], ["O", 0.9837, 0.7585, 0.5634], ["Ta", 0.926, 0.6717, 0.779], ["O", 0.8911, 0.3637, 0.9798], ["O", 0.6331, 0.7275, 0.8773], ["O", 0.2398, 0.5724, 0.5572], ["O", 0.9903, 0.7699, 0.956], ["O", 0.7774, 0.3613, 0.6695], ["Ta", 0.5025, 0.0908, 0.6022], ["O", 0.342, 0.4666, 0.6418], ["O", 0.6698, 0.1465, 0.6141], ["O", 0.1491, 0.8585, 0.8938], ["O", 0.8219, 0.8002, 0.7924], ["Mg", 0.2836, 0.2997, 0.6293], ["O", 0.5143, 0.235, 0.8564], ["O", 0.0006, 0.0891, 0.878], ["O", 0.2994, 0.5944, 0.7543], ["Mg", 0.7195, 0.3311, 0.7307], ["O", 0.273, 0.0779, 0.8048], ["Ta", 0.3592, 0.6311, 0.5221], ["O", 0.4323, 0.7127, 0.6397], ["O", 0.9007, 0.5659, 0.6274], ["O", 0.163, 0.1709, 0.6471], ["Mg", 0.9026, 0.6087, 0.567], ["O", 0.8421, 0.5495, 0.8106], ["Ta", 0.906, 0.3337, 0.5152], ["Ta", 0.1961, 0.6595, 0.7985], ["Mg", 0.1473, 0.4252, 0.5617], ["Mg", 0.0602, 0.1804, 0.5965], ["O", 0.7581, 0.5224, 0.9474], ["Mg", 0.5209, 0.5452, 0.6471], ["Ta", 0.2838, 0.5473, 0.8976], ["O", 0.7424, 0.007, 0.8595], ["O", 0.235, 0.2603, 0.5669], ["Ta", 0.8465, 0.1415, 0.8714], ["O", 0.3755, 0.0111, 0.5697], ["O", 0.9653, 0.9667, 0.4742], ["O", 0.4185, 0.1799, 0.6387], ["O", 0.6157, 0.6345, 0.4478], ["O", 0.5689, 0.8129, 0.8022], ["O", 0.2622, 0.0214, 0.9451], ["O", 0.0477, 0.7021, 0.8332], ["Mg", 0.3361, 0.902, 0.5098], ["O", 0.114, 0.4009, 0.6211], ["O", 0.3027, 0.252, 0.4802], ["Ta", 0.5199, 0.3977, 0.8327], ["O", 0.6611, 0.6658, 0.648], ["O", 0.9846, 0.8009, 0.6538], ["O", 0.124, 0.6009, 0.4474], ["O", 0.0038, 0.2115, 0.5334], ["O", 0.5161, 0.0523, 0.7844], ["O", 0.7261, 0.8509, 0.6918], ["Ta", 0.2958, 0.5049, 0.7011], ["Ta", 0.4927, 0.099, 0.7289], ["O", 0.0845, 0.7414, 0.7578], ["O", 0.4774, 0.2803, 0.9597], ["O", 0.4911, 0.576, 0.8197], ["O", 0.4413, 0.0036, 0.4787], ["O", 0.4859, 0.1971, 0.5522], ["O", 0.9723, 0.4195, 0.4677], ["O", 0.051, 0.1896, 0.7294], ["O", 0.2151, 0.8022, 0.6059], ["O", 0.4128, 0.7751, 0.5443], ["O", 0.626, 0.1181, 0.4453], ["O", 0.8982, 0.3367, 0.8654], ["O", 0.3136, 0.775, 0.8099], ["O", 0.4353, 0.8989, 0.8663], ["O", 0.035, 0.0084, 0.5834], ["Mg", 0.6145, 0.1067, 0.832], ["O", 0.6129, 0.2025, 0.7144], ["Ta", 0.0347, 0.7413, 0.8949], ["O", 0.7634, 0.3417, 0.5557], ["Mg", 0.2747, 0.6322, 0.6217], ["O", 0.0695, 0.2036, 0.9617], ["O", 0.5448, 0.7313, 0.7233], ["O", 0.611, 0.4163, 0.6081], ["Mg", 0.0424, 0.037, 0.5211], ["O", 0.1572, 0.9505, 0.6987], ["O", 0.8644, 0.7572, 0.8897], ["O", 0.5019, 0.9585, 0.7006]]}, "structure_after_r2scan": {"lattice_angstrom": [[11.106, 0.0, 0.0], [0.0, 11.106, 0.0], [0.0, 0.0, 32.038]], "sites_fractional": [["Si", 0.0135, 0.0213, 0.4319], ["Ge", 0.2323, 0.2296, 0.4287], ["Si", 0.0137, 0.5099, 0.4301], ["Ge", 0.216, 0.7202, 0.43], ["Si", 0.5117, 0.0264, 0.4364], ["Ge", 0.7235, 0.2307, 0.4292], ["Si", 0.537, 0.5091, 0.4527], ["Ge", 0.7301, 0.7447, 0.4469], ["Si", 0.1198, 0.375, 0.3882], ["Ge", 0.3793, 0.1213, 0.3882], ["Si", 0.1117, 0.8738, 0.3892], ["Ge", 0.3726, 0.631, 0.3862], ["Si", 0.6054, 0.3847, 0.3932], ["Ge", 0.8733, 0.1227, 0.3874], ["Si", 0.6191, 0.876, 0.3958], ["Ge", 0.8655, 0.6315, 0.3948], ["Si", 0.0003, 0.2483, 0.3458], ["Ge", 0.2456, 0.9952, 0.3469], ["Si", 0.9948, 0.7431, 0.3474], ["Ge", 0.2481, 0.4964, 0.3459], ["Si", 0.4998, 0.2521, 0.347], ["Ge", 0.7403, 0.994, 0.3475], ["Si", 0.5078, 0.7556, 0.3481], ["Ge", 0.7452, 0.5004, 0.3492], ["Si", 0.1223, 0.125, 0.3033], ["Ge", 0.3778, 0.375, 0.3033], ["Si", 0.1223, 0.625, 0.3033], ["Ge", 0.3778, 0.875, 0.3033], ["Si", 0.6223, 0.125, 0.3033], ["Ge", 0.8778, 0.375, 0.3033], ["Si", 0.6223, 0.625, 0.3033], ["Ge", 0.8778, 0.875, 0.3033], ["Si", 0.0027, 0.0, 0.26], ["Ge", 0.2472, 0.25, 0.26], ["Si", 0.0027, 0.5, 0.26], ["Ge", 0.2472, 0.75, 0.26], ["Si", 0.5027, 0.0, 0.26], ["Ge", 0.7472, 0.25, 0.26], ["Si", 0.5027, 0.5, 0.26], ["Ge", 0.7472, 0.75, 0.26], ["Si", 0.1223, 0.375, 0.2167], ["Ge", 0.3778, 0.125, 0.2167], ["Si", 0.1223, 0.875, 0.2167], ["Ge", 0.3778, 0.625, 0.2167], ["Si", 0.6223, 0.375, 0.2167], ["Ge", 0.8778, 0.125, 0.2167], ["Si", 0.6223, 0.875, 0.2167], ["Ge", 0.8778, 0.625, 0.2167], ["Si", 0.0027, 0.25, 0.1733], ["Ge", 0.2472, 0.0, 0.1733], ["Si", 0.0027, 0.75, 0.1733], ["Ge", 0.2472, 0.5, 0.1733], ["Si", 0.5027, 0.25, 0.1733], ["Ge", 0.7472, 0.0, 0.1733], ["Si", 0.5027, 0.75, 0.1733], ["Ge", 0.7472, 0.5, 0.1733], ["Si", 0.1223, 0.125, 0.13], ["Ge", 0.3778, 0.375, 0.13], ["Si", 0.1223, 0.625, 0.13], ["Ge", 0.3778, 0.875, 0.13], ["Si", 0.6223, 0.125, 0.13], ["Ge", 0.8778, 0.375, 0.13], ["Si", 0.6223, 0.625, 0.13], ["Ge", 0.8778, 0.875, 0.13], ["Si", 0.0075, 0.9989, 0.0861], ["Ge", 0.2458, 0.2483, 0.0853], ["Si", 0.0021, 0.5017, 0.0871], ["Ge", 0.2528, 0.7467, 0.0853], ["Si", 0.4977, 0.0062, 0.0885], ["Ge", 0.7483, 0.249, 0.0867], ["Si", 0.5067, 0.4997, 0.0854], ["Ge", 0.7477, 0.7473, 0.0865], ["Si", 0.1173, 0.3746, 0.0433], ["Ge", 0.3833, 0.1299, 0.0416], ["Si", 0.131, 0.8783, 0.0421], ["Ge", 0.3922, 0.6278, 0.0402], ["Si", 0.6284, 0.375, 0.042], ["Ge", 0.8949, 0.1341, 0.0429], ["Si", 0.611, 0.8717, 0.0477], ["Ge", 0.8852, 0.6308, 0.0424], ["Si", 0.9879, 0.2758, 0.9958], ["Ge", 0.2785, 0.9825, 0.9973], ["Si", 0.0341, 0.7326, 0.0016], ["Ge", 0.239, 0.5114, 0.0033], ["Si", 0.5291, 0.2321, 0.9998], ["Ge", 0.7253, 0.0264, 0.0171], ["Si", 0.4932, 0.7762, 0.9965], ["Ge", 0.7767, 0.4845, 0.0], ["Mg", 0.6599, 0.8298, 0.7518], ["Ta", 0.3155, 0.165, 0.5299], ["O", 0.1052, 0.6054, 0.9087], ["O", 0.4535, 0.5177, 0.7101], ["O", 0.9663, 0.4671, 0.5488], ["O", 0.6234, 0.1204, 0.9916], ["Ta", 0.1651, 0.1169, 0.7024], ["Mg", 0.3794, 0.9429, 0.8062], ["O", 0.6284, 0.3966, 0.785], ["Mg", 0.7111, 0.6848, 0.9247], ["Mg", 0.3956, 0.28, 0.908], ["O", 0.6512, 0.4154, 0.8644], ["Ta", 0.9543, 0.4261, 0.6468], ["Mg", 0.381, 0.8492, 0.5987], ["O", 0.2717, 0.7553, 0.4809], ["O", 0.5888, 0.7329, 0.9637], ["O", 0.8707, 0.3479, 0.7685], ["O", 0.4708, 0.5502, 0.5533], ["O", 0.356, 0.6938, 0.8974], ["Ta", 0.4758, 0.7493, 0.8488], ["O", 0.7425, 0.2105, 0.8215], ["O", 0.53, 0.9318, 0.6196], ["Ta", 0.0439, 0.364, 0.7574], ["Ta", 0.6234, 0.4793, 0.5491], ["Mg", 0.8181, 0.7085, 0.67], ["O", 0.9021, 0.2771, 0.6155], ["O", 0.3942, 0.4399, 0.8793], ["O", 0.6051, 0.439, 0.4916], ["Mg", 0.7507, 0.8407, 0.8501], ["O", 0.1123, 0.1274, 0.4411], ["Ta", 0.277, 0.2332, 0.8252], ["Ta", 0.7817, 0.3881, 0.8229], ["O", 0.7586, 0.1973, 0.9205], ["Ta", 0.0444, 0.8551, 0.6046], ["O", 0.7907, 0.2634, 0.4781], ["O", 0.7264, 0.6017, 0.5486], ["O", 0.1386, 0.6342, 0.9943], ["O", 0.2743, 0.4712, 0.9507], ["O", 0.0474, 0.5251, 0.7775], ["Mg", 0.122, 0.1181, 0.9147], ["O", 0.2167, 0.5483, 0.8397], ["Ta", 0.5669, 0.8079, 0.6678], ["O", 0.321, 0.1561, 0.7221], ["O", 0.2, 0.3809, 0.7223], ["O", 0.2417, 0.2238, 0.8825], ["O", 0.402, 0.5373, 0.4727], ["Mg", 0.3052, 0.8818, 0.9123], ["Mg", 0.4568, 0.6347, 0.7582], ["O", 0.9863, 0.4265, 0.7015], ["O", 0.2074, 0.04, 0.5163], ["Ta", 0.7264, 0.3015, 0.6177], ["O", 0.1297, 0.2975, 0.8038], ["Mg", 0.7704, 0.3718, 0.9182], ["O", 0.3757, 0.3501, 0.7937], ["O", 0.185, 0.636, 0.6775], ["O", 0.382, 0.8596, 0.9774], ["Mg", 0.1007, 0.7832, 0.6998], ["O", 0.8469, 0.6431, 0.727], ["O", 0.9742, 0.7639, 0.565], ["Ta", 0.905, 0.6725, 0.7788], ["O", 0.8785, 0.365, 0.9801], ["O", 0.6211, 0.7317, 0.8742], ["O", 0.2292, 0.5753, 0.5564], ["O", 0.9829, 0.7758, 0.9576], ["O", 0.7682, 0.3698, 0.6694], ["Ta", 0.4935, 0.0959, 0.6017], ["O", 0.3332, 0.4712, 0.6433], ["O", 0.6598, 0.1508, 0.6148], ["O", 0.135, 0.8656, 0.894], ["O", 0.7961, 0.7998, 0.7917], ["Mg", 0.2727, 0.3054, 0.63], ["O", 0.4702, 0.2351, 0.8513], ["O", 0.9798, 0.0876, 0.8797], ["O", 0.2783, 0.6114, 0.7538], ["Mg", 0.7176, 0.3411, 0.7309], ["O", 0.2737, 0.0812, 0.8061], ["Ta", 0.3483, 0.6329, 0.5209], ["O", 0.4229, 0.7167, 0.6385], ["O", 0.8927, 0.5722, 0.6295], ["O", 0.151, 0.1784, 0.6486], ["Mg", 0.8902, 0.6154, 0.5687], ["O", 0.8276, 0.5524, 0.8135], ["Ta", 0.8966, 0.34, 0.5154], ["Ta", 0.1736, 0.667, 0.7995], ["Mg", 0.1351, 0.4288, 0.5611], ["Mg", 0.0511, 0.1861, 0.5974], ["O", 0.7416, 0.524, 0.9478], ["Mg", 0.51, 0.5501, 0.649], ["Ta", 0.2681, 0.5518, 0.8971], ["O", 0.7209, 0.0104, 0.8594], ["O", 0.2253, 0.2633, 0.5675], ["Ta", 0.8274, 0.144, 0.8726], ["O", 0.3667, 0.0147, 0.5692], ["O", 0.9599, 0.9719, 0.4743], ["O", 0.4087, 0.1827, 0.6389], ["O", 0.5986, 0.6365, 0.4429], ["O", 0.5296, 0.8139, 0.7981], ["O", 0.2487, 0.025, 0.9458], ["O", 0.0278, 0.7094, 0.8344], ["Mg", 0.3277, 0.9065, 0.5098], ["O", 0.1049, 0.407, 0.621], ["O", 0.2942, 0.257, 0.4806], ["Ta", 0.5024, 0.4111, 0.8284], ["O", 0.6512, 0.6685, 0.6481], ["O", 0.9739, 0.8071, 0.6548], ["O", 0.1161, 0.6034, 0.4479], ["O", 0.9959, 0.2188, 0.5338], ["O", 0.5122, 0.056, 0.7814], ["O", 0.7182, 0.8522, 0.6914], ["Ta", 0.2837, 0.514, 0.7023], ["Ta", 0.4869, 0.1112, 0.7268], ["O", 0.0604, 0.7472, 0.7581], ["O", 0.4797, 0.2836, 0.9578], ["O", 0.4751, 0.5828, 0.8186], ["O", 0.4341, 0.0042, 0.4779], ["O", 0.4764, 0.2004, 0.5521], ["O", 0.9653, 0.4256, 0.4684], ["O", 0.0453, 0.1914, 0.7329], ["O", 0.2049, 0.8063, 0.606], ["O", 0.402, 0.7757, 0.5437], ["O", 0.6191, 0.121, 0.4469], ["O", 0.879, 0.336, 0.8676], ["O", 0.2904, 0.7814, 0.8124], ["O", 0.4239, 0.9061, 0.8664], ["O", 0.0256, 0.0144, 0.5843], ["Mg", 0.5938, 0.1143, 0.8321], ["O", 0.6049, 0.2186, 0.7142], ["Ta", 0.0206, 0.7492, 0.8964], ["O", 0.7536, 0.3469, 0.5566], ["Mg", 0.2644, 0.6355, 0.6217], ["O", 0.059, 0.2094, 0.9608], ["O", 0.5244, 0.7496, 0.7208], ["O", 0.6007, 0.4203, 0.6086], ["Mg", 0.032, 0.0429, 0.5218], ["O", 0.1495, 0.9544, 0.6992], ["O", 0.8496, 0.7642, 0.8922], ["O", 0.5038, 0.9738, 0.6975]]}, "definitions": "The barrier for holes is the channel's valence edge less the insulator's, and that for electrons is the insulator's conduction edge less the channel's. By our own rule, the glass's valence edge passes over one filled level for every 20 anions, which in oxides usually puts it 0.2 to 0.7 eV under the highest, and with nitrogen can put it further. Its conduction edge passes over up to as many empty levels that are spread over fewer than ten atoms.", "run_times": ["r²SCAN and HSE06 on the channel's crystal in our DFT code (8 atoms): 40 s on 16 vCPUs (AMD EPYC).", "melt, quench and vibrations of the glass with PET-MAD, 6 runs (110 atoms): 1,496 to 3,610 s each on 4 vCPUs (AMD EPYC).", "r²SCAN relaxation of the glass in our DFT code, 6 runs (110 atoms): 138 to 618 s each on 16 vCPUs (AMD EPYC, Intel Xeon).", "levels of the glass in our DFT code, once with HSE06 and twice with dielectric-dependent PBE0, 6 runs (110 atoms): 251 to 332 s each on 16 vCPUs (AMD EPYC).", "melt and quench of the insulator on the channel with PET-MAD, 10 runs (225 atoms): 567 to 3,404 s each on 16 vCPUs (AMD EPYC, Intel Xeon).", "r²SCAN relaxation of the stack in our DFT code, 10 runs (225 atoms): 135 to 508 s each on 16 vCPUs (AMD EPYC, Intel Xeon)."]}